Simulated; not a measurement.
{"series": "Wet etching by peracetic acid, as an oxidant, with 3 further water molecules: Si(GeH₃)–H, with H or OH on the centre", "what_changes": "the number of OH groups on the centre", "about": "These values are gathered from the members' own records, and the series may have further members that aren't given here. A pair of members is compared in the methods that have both. The methods disagree on it if two put it in opposite orders, each by more than any stated margin, and it's otherwise too close to tell if one is within that margin. Signs are counted likewise. A percentage is null where the mean size is within the margin. Agreement between methods doesn't show that they're right.", "quantities": [{"quantity": "the free-energy barrier at 25 °C, in kJ/mol, as the largest rise from the separate reactants, their complex or an intermediate", "methods_and_checks": ["Each cluster is a free molecule, whose name gives the bond that breaks after a dash, or as atoms 1 and 2 of its SMILES, and one step's rate isn't a film's etch rate. The functionals' values are def2-TZVPD single points by PySCF 2.15.1, in SMD water unless another continuum is named, on B3LYP-D4's structures, which a learned potential proposed, and with B3LYP-D4's vibrations. Any CCSD(T) is Psi4 1.11's DLPNO, with MP2's correction to the basis limit and ωB97M-V's solvation. The separate reactants are the cluster alone, and the etchant with its waters, each at 1 mol/L but for water, which is pure. Every method's barrier is along the path whose top is the lowest found by ωB97M-V, though it may start from a minimum beside that path, and every method's highest free energy is on that same path, which needn't be the lowest by the other methods. These calculations missed their check against measurements. ωB97M-V's barriers are 13 kJ/mol (17%) off on average for molecules in water, and order 49 of 53 clearly different pairs rightly, but its differences are about as far off as the measured ones are large. Against films' etch rates it's 27 kJ/mol (30%) off for Si, Ge and their compounds, and 44 (54%) too low for metals' oxides. It orders only 24 of 35 clear pairs of films rightly, and wrongly makes nitride faster than silica in dilute HF, and Ge slower than Si in H₂O₂.", "In our oxidations by peroxides, ωB97M-V is on average 14 kJ/mol (about 12% of the barrier) above CCSD(T) at 100 highest saddles whose O–O is over 1.7 Å, by up to 49, but on average level with it at 292 shorter ones. So a barrier with a long O–O is probably too high, and its choice between two mechanisms with unlike O–O lengths is unreliable.", "The products' complex is the lowest oxidised form that was found, which may lie further steps beyond the last saddle."], "members": [{"member": "SiH₂(GeH₃)–H", "note": "Oxidation in several steps.", "ωB97M-V": 137.8, "PBE0-D3(BJ)": 115.8, "r²SCAN-D4": 85.2, "LC-ωPBE-D3(BJ)": 157.0, "ωB97M-V in C-PCM": 145.8}, {"member": "SiH(GeH₃)(OH)–H", "note": "Oxidation in several steps.", "ωB97M-V": 105.9, "PBE0-D3(BJ)": 88.7, "r²SCAN-D4": 55.7, "LC-ωPBE-D3(BJ)": 123.4, "ωB97M-V in C-PCM": 108.9}], "agreement": {"margin": 4.0, "all methods": {"on_each_member's_sign": {"agree": 2, "disagree": 0}, "on_each_pair's_order": {"agree": 1, "disagree": 0}}, "PBE0-D3(BJ) against ωB97M-V": {"on_each_member's_sign": {"agree": 2, "disagree": 0}, "on_each_pair's_order": {"agree": 1, "disagree": 0}, "mean_difference": -19.6, "mean_absolute_difference_as_percent_of_the_mean_size": 16.1, "mean_absolute_difference_in_changes_between_members_as_percent_of_their_mean_size": 15.0}, "r²SCAN-D4 against ωB97M-V": {"on_each_member's_sign": {"agree": 2, "disagree": 0}, "on_each_pair's_order": {"agree": 1, "disagree": 0}, "mean_difference": -51.4, "mean_absolute_difference_as_percent_of_the_mean_size": 42.2, "mean_absolute_difference_in_changes_between_members_as_percent_of_their_mean_size": 7.5}, "LC-ωPBE-D3(BJ) against ωB97M-V": {"on_each_member's_sign": {"agree": 2, "disagree": 0}, "on_each_pair's_order": {"agree": 1, "disagree": 0}, "mean_difference": 18.3, "mean_absolute_difference_as_percent_of_the_mean_size": 15.1, "mean_absolute_difference_in_changes_between_members_as_percent_of_their_mean_size": 5.3}, "ωB97M-V in C-PCM against ωB97M-V": {"on_each_member's_sign": {"agree": 2, "disagree": 0}, "on_each_pair's_order": {"agree": 1, "disagree": 0}, "mean_difference": 5.5, "mean_absolute_difference_as_percent_of_the_mean_size": 4.5, "mean_absolute_difference_in_changes_between_members_as_percent_of_their_mean_size": 15.7}}}, {"quantity": "the path's highest free energy above the separate reactants at 25 °C, in kJ/mol", "methods_and_checks": ["Each cluster is a free molecule, whose name gives the bond that breaks after a dash, or as atoms 1 and 2 of its SMILES, and one step's rate isn't a film's etch rate. The functionals' values are def2-TZVPD single points by PySCF 2.15.1, in SMD water unless another continuum is named, on B3LYP-D4's structures, which a learned potential proposed, and with B3LYP-D4's vibrations. Any CCSD(T) is Psi4 1.11's DLPNO, with MP2's correction to the basis limit and ωB97M-V's solvation. The separate reactants are the cluster alone, and the etchant with its waters, each at 1 mol/L but for water, which is pure. Every method's barrier is along the path whose top is the lowest found by ωB97M-V, though it may start from a minimum beside that path, and every method's highest free energy is on that same path, which needn't be the lowest by the other methods. These calculations missed their check against measurements. ωB97M-V's barriers are 13 kJ/mol (17%) off on average for molecules in water, and order 49 of 53 clearly different pairs rightly, but its differences are about as far off as the measured ones are large. Against films' etch rates it's 27 kJ/mol (30%) off for Si, Ge and their compounds, and 44 (54%) too low for metals' oxides. It orders only 24 of 35 clear pairs of films rightly, and wrongly makes nitride faster than silica in dilute HF, and Ge slower than Si in H₂O₂.", "In our oxidations by peroxides, ωB97M-V is on average 14 kJ/mol (about 12% of the barrier) above CCSD(T) at 100 highest saddles whose O–O is over 1.7 Å, by up to 49, but on average level with it at 292 shorter ones. So a barrier with a long O–O is probably too high, and its choice between two mechanisms with unlike O–O lengths is unreliable.", "The products' complex is the lowest oxidised form that was found, which may lie further steps beyond the last saddle."], "members": [{"member": "SiH₂(GeH₃)–H", "ωB97M-V": 137.8, "PBE0-D3(BJ)": 115.8, "r²SCAN-D4": 85.2, "LC-ωPBE-D3(BJ)": 157.0, "ωB97M-V in C-PCM": 145.8}, {"member": "SiH(GeH₃)(OH)–H", "ωB97M-V": 105.9, "PBE0-D3(BJ)": 88.7, "r²SCAN-D4": 55.7, "LC-ωPBE-D3(BJ)": 123.4, "ωB97M-V in C-PCM": 108.9}], "agreement": {"margin": 4.0, "all methods": {"on_each_member's_sign": {"agree": 2, "disagree": 0}, "on_each_pair's_order": {"agree": 1, "disagree": 0}}, "PBE0-D3(BJ) against ωB97M-V": {"on_each_member's_sign": {"agree": 2, "disagree": 0}, "on_each_pair's_order": {"agree": 1, "disagree": 0}, "mean_difference": -19.6, "mean_absolute_difference_as_percent_of_the_mean_size": 16.1, "mean_absolute_difference_in_changes_between_members_as_percent_of_their_mean_size": 15.0}, "r²SCAN-D4 against ωB97M-V": {"on_each_member's_sign": {"agree": 2, "disagree": 0}, "on_each_pair's_order": {"agree": 1, "disagree": 0}, "mean_difference": -51.4, "mean_absolute_difference_as_percent_of_the_mean_size": 42.2, "mean_absolute_difference_in_changes_between_members_as_percent_of_their_mean_size": 7.5}, "LC-ωPBE-D3(BJ) against ωB97M-V": {"on_each_member's_sign": {"agree": 2, "disagree": 0}, "on_each_pair's_order": {"agree": 1, "disagree": 0}, "mean_difference": 18.3, "mean_absolute_difference_as_percent_of_the_mean_size": 15.1, "mean_absolute_difference_in_changes_between_members_as_percent_of_their_mean_size": 5.3}, "ωB97M-V in C-PCM against ωB97M-V": {"on_each_member's_sign": {"agree": 2, "disagree": 0}, "on_each_pair's_order": {"agree": 1, "disagree": 0}, "mean_difference": 5.5, "mean_absolute_difference_as_percent_of_the_mean_size": 4.5, "mean_absolute_difference_in_changes_between_members_as_percent_of_their_mean_size": 15.7}}}, {"quantity": "the free energy of the whole reaction with the neutral reagent, between separate molecules with no explicit water at 25 °C, in kJ/mol", "methods_and_checks": ["Each cluster is a free molecule, whose name gives the bond that breaks after a dash, or as atoms 1 and 2 of its SMILES, and one step's rate isn't a film's etch rate. The functionals' values are def2-TZVPD single points by PySCF 2.15.1, in SMD water unless another continuum is named, on B3LYP-D4's structures, which a learned potential proposed, and with B3LYP-D4's vibrations. Any CCSD(T) is Psi4 1.11's DLPNO, with MP2's correction to the basis limit and ωB97M-V's solvation. The separate reactants are the cluster alone, and the etchant with its waters, each at 1 mol/L but for water, which is pure.", "Against eight measured equilibria, ωB97M-V's net reactions are 28 kJ/mol (109%) too favourable for the four in which HF replaces a borate's OH, and 6 (47%) off on average for the rest."], "members": [{"member": "SiH₂(GeH₃)–H", "ωB97M-V": -410.6, "PBE0-D3(BJ)": -401.9, "r²SCAN-D4": -397.0, "LC-ωPBE-D3(BJ)": -412.1, "CCSD(T)": -419.7, "ωB97M-V in C-PCM": -406.1}, {"member": "SiH(GeH₃)(OH)–H", "ωB97M-V": -441.1, "PBE0-D3(BJ)": -432.0, "r²SCAN-D4": -428.1, "LC-ωPBE-D3(BJ)": -442.4, "CCSD(T)": -449.9, "ωB97M-V in C-PCM": -436.4}], "agreement": {"margin": 4.0, "all methods": {"on_each_member's_sign": {"agree": 2, "disagree": 0}, "on_each_pair's_order": {"agree": 1, "disagree": 0}}, "PBE0-D3(BJ) against ωB97M-V": {"on_each_member's_sign": {"agree": 2, "disagree": 0}, "on_each_pair's_order": {"agree": 1, "disagree": 0}, "mean_difference": 8.9, "mean_absolute_difference_as_percent_of_the_mean_size": 2.1, "mean_absolute_difference_in_changes_between_members_as_percent_of_their_mean_size": 1.3}, "r²SCAN-D4 against ωB97M-V": {"on_each_member's_sign": {"agree": 2, "disagree": 0}, "on_each_pair's_order": {"agree": 1, "disagree": 0}, "mean_difference": 13.3, "mean_absolute_difference_as_percent_of_the_mean_size": 3.1, "mean_absolute_difference_in_changes_between_members_as_percent_of_their_mean_size": 2.0}, "LC-ωPBE-D3(BJ) against ωB97M-V": {"on_each_member's_sign": {"agree": 2, "disagree": 0}, "on_each_pair's_order": {"agree": 1, "disagree": 0}, "mean_difference": -1.4, "mean_absolute_difference_as_percent_of_the_mean_size": 0.3, "mean_absolute_difference_in_changes_between_members_as_percent_of_their_mean_size": 0.7}, "CCSD(T) against ωB97M-V": {"on_each_member's_sign": {"agree": 2, "disagree": 0}, "on_each_pair's_order": {"agree": 1, "disagree": 0}, "mean_difference": -8.95, "mean_absolute_difference_as_percent_of_the_mean_size": 2.1, "mean_absolute_difference_in_changes_between_members_as_percent_of_their_mean_size": 1.0}, "ωB97M-V in C-PCM against ωB97M-V": {"on_each_member's_sign": {"agree": 2, "disagree": 0}, "on_each_pair's_order": {"agree": 1, "disagree": 0}, "mean_difference": 4.6, "mean_absolute_difference_as_percent_of_the_mean_size": 1.1, "mean_absolute_difference_in_changes_between_members_as_percent_of_their_mean_size": 0.7}}}]}